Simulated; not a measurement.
{"formula": "CuZn2Ta2O8", "space_group": "C2/c", "property": "refractive index and optical absorption", "method": {"name": "r²SCAN by independent particles, moved to HSE06's gap, without excitons, local fields, phonons or spin–orbit coupling", "program": "dft", "known_error": "We have no test on magnets, and in our tests on 54 other crystals with direct gaps over 1.2 eV, it missed the refractive index measured below the gap by 3% on average."}, "notes": ["The onsets share the error of HSE06's gap. In our tests on nine magnetic oxides of copper, HSE06's gap was always wider than the measured one, by 1.4 eV on average.", "The remaining notes are on the crystal's structure and ground state.", "r²SCAN can choose the wrong magnetic order, or give one to a crystal that really has none."], "caution": "Some of these results are doubtful; see the notes after them.", "values": {"refractive_index_at_long_wavelengths": 2.02, "electronic_permittivity": 4.06, "refractive_index_at_589_nm": 2.05, "refractive_index_at_589_nm_by_polarisation": {"at 28° from a": 2.03, "along b": 2.03, "at 30° from c": 2.1}, "birefringence_at_long_wavelengths": 0.069, "birefringence_at_589_nm": 0.075, "abbe_number": 37, "onset_of_direct_absorption_at_1_per_μm_eV": 3.41, "onset_above_band_gap_eV": 0.03, "onset_of_direct_absorption_at_10_per_μm_eV": 4.82, "direct_absorption_at_589_nm_per_μm": 0, "efficiency_of_an_ideal_solar_cell_0.5_μm_thick_by_direct_absorption_percent": 1.3}, "structure": {"cell": {"a": 19.015, "b": 5.929, "c": 5.16, "beta": 91.93}, "sites": [["Cu", "4e", 0, 0.1441, 0.25], ["Zn", "8f", 0.2207, 0.1535, 0.2393], ["Ta", "8f", 0.1148, 0.3404, 0.73], ["O", "8f", 0.0572, 0.132, 0.5624], ["O", "8f", 0.0706, 0.3859, 0.0617], ["O", "8f", 0.1809, 0.3994, 0.4373], ["O", "8f", 0.1922, 0.1441, 0.8644]], "relaxed_in": "r²SCAN", "starting_structure": "a calculated one from the Materials Project"}, "ground_state": {"method": "r²SCAN", "program": "dft", "energy_above_hull_meV_per_atom": 43, "magnetic_order": "ferromagnetic", "kind_of_order_is_decided_in_this_method": false}, "notes_on_the_results": {"notes": ["Every transition is moved up by 2.52 eV, which makes the least direct gap 3.37 eV, as in HSE06. That is also its band gap.", "The transition across r²SCAN's least direct gap, at Γ, is weak: its Kane energy 2|p|²/m is 0.03 eV, as a mean over polarisations. No transition at that point up to 3.0 eV higher has a mean Kane energy of 1 eV.", "Some polarisation reaches 1 per μm at 3.37 eV, and at 3.75 eV all of them do, a spread of 0.37 eV. The first polarisation lies at 13° from c and the last at 23° from c, 36° apart. In between, the strongest absorption falls back to 1.3 per μm, at 3.71 eV.", "Up to 10 eV, the mean ε₂, smoothed by 0.1 eV, has peaks of 0.20 at 3.8 eV, 0.85 at 5.0 eV and 5.8 at 8.3 eV.", "The shift exceeds the gap that it corrects, so the strength of the absorption near the edge is uncertain. Where that absorption is strong, the index is uncertain too, even at long wavelengths. In a magnet one shift for all transitions is crude, and those within an ion's own shell, which colour many such crystals, are missing.", "The remaining notes are on the crystal's structure and ground state.", "The magnetic order is undecided, since the lowest states are too close to rank with confidence.", "Without a U, the gap in r²SCAN of a compound with moments on an open d shell can be several times too narrow."]}, "run_times": {"this_property": ["HSE06 single point with band energies (26 atoms, 24 k-points, bands at 2 k-points, spin-polarised): 60 s on 16 vCPUs (AMD EPYC).", "r²SCAN single point with independent-particle optics (26 atoms, 128 k-points, 32-point k-mesh for the optics, 206 bands, k·p interpolation between the k-points, spin-polarised): 64 s on 16 vCPUs (AMD EPYC).", "r²SCAN single point with independent-particle optics (26 atoms, 128 k-points, 1 k-point for the optics, 53 empty bands, spin-polarised): 76 s on 16 vCPUs (AMD EPYC).", "Together these used 53 vCPU-minutes."]}}